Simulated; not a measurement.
{"series": "Crystals of Zn with 2 ligands bound by 1 N, 2 ligands bound by 1 S", "what_changes": "the ligands, or the crystal's form", "about": "These values are gathered from the members' own records, and the series may have further members that aren't given here. A pair of members is compared in the methods that have both. The methods disagree on it if two put it in opposite orders, each by more than any stated margin, and it's otherwise too close to tell if one is within that margin. Signs are counted likewise. A percentage is null where the mean size is within the margin. Agreement between methods doesn't show that they're right.", "quantities": [{"quantity": "the static energy of sublimation, in kJ/mol", "methods_and_checks": ["Plane-wave PAW DFT in VASP 6.6.1, at 520 eV, without spin–orbit coupling. rev-vdW-DF2 relaxed the crystal, with its cell and in its starting symmetry unless a mode at Γ proved clearly unstable, and the free molecule. r²SCAN-D4, r²SCAN+rVV10 and, in all but the dearest crystals, PBE0-D4 are single points on those structures. The compound is taken to stay this crystal and to evaporate whole: melting, other crystal forms, the loss of a ligand and decomposition weren't calculated, so a value doesn't show that it can be sublimed. In a check against measurements, rev-vdW-DF2 met our marks for enthalpies and temperatures, but missed our mark for changes between like compounds. They're mostly halides, carbonyls, cyclopentadienyls and β-diketonates, with no amide or alkoxide. Some vibrations, single points and gases' shapes were redone after its first scores. On 69 measured crystals the enthalpy's mean error was 13% in rev-vdW-DF2, 13% in r²SCAN-D4, 19% in r²SCAN+rVV10 and 11% in PBE0-D4, with biases of +8%, +3%, +17% and +3%. Part of that is the measurements', as two of one compound differ by 13% on average, in the 39 that have several. In rev-vdW-DF2 the change between 92 like pairs was off by 14 kJ/mol (81% of its mean size), with the right sign in 40 of the 53 changes of 10 kJ/mol or more. On 29, the kelvins at which a measured pressure is reached were off by 8%, 12%, 8% and 12%, in that order of methods, and the pressures by a mean 1.0, 1.6, 1.0 and 1.7 powers of ten. For the 16 metal-organics, hypothetical packings included, log10 of the calculated pressure over the measured one averaged +1.2, +1.9, +0.1 and +2.4, and 9 M(acac)3's entropies of sublimation were 12 to 20% too high, which r²SCAN+rVV10's high enthalpies offset. Hypothetical packings were off by 24% in 25 enthalpies and 15% in 6 temperatures, in rev-vdW-DF2. The worst temperature, ZrBr4's, was off by -44%."], "members": [{"member": "Zn(C7H9N)2(C2H3OS)2 (C7H9N is Cc1cncc(C)c1; C2H3OS is CC(=O)[S-]) in P-1, COD 4323406", "rev-vdW-DF2": 189.9, "r²SCAN-D4": 176.4, "r²SCAN+rVV10": 194.5, "PBE0-D4": 175.2}, {"member": "Zn(C7H9N)2(C5H9OS)2 (C7H9N is Cc1cncc(C)c1; C5H9OS is CC(C)(C)C(=O)[S-]) in P-1, COD 4323407", "rev-vdW-DF2": 194.7, "r²SCAN-D4": 175.9, "r²SCAN+rVV10": 197.7, "PBE0-D4": 171.1}], "agreement": {"margin": 2.0, "all methods": {"on_each_member's_sign": {"agree": 2, "disagree": 0}, "on_each_pair's_order": {"agree": 0, "disagree": 1}}, "r²SCAN-D4 against rev-vdW-DF2": {"on_each_member's_sign": {"agree": 2, "disagree": 0}, "on_each_pair's_order": {"agree": 0, "disagree": 0, "too_close_to_tell": 1}, "mean_difference": -16.1, "mean_absolute_difference_as_percent_of_the_mean_size": 8.4, "mean_absolute_difference_in_changes_between_members_as_percent_of_their_mean_size": 110.4}, "r²SCAN+rVV10 against rev-vdW-DF2": {"on_each_member's_sign": {"agree": 2, "disagree": 0}, "on_each_pair's_order": {"agree": 1, "disagree": 0}, "mean_difference": 3.8, "mean_absolute_difference_as_percent_of_the_mean_size": 2.0, "mean_absolute_difference_in_changes_between_members_as_percent_of_their_mean_size": 33.3}, "PBE0-D4 against rev-vdW-DF2": {"on_each_member's_sign": {"agree": 2, "disagree": 0}, "on_each_pair's_order": {"agree": 0, "disagree": 1}, "mean_difference": -19.2, "mean_absolute_difference_as_percent_of_the_mean_size": 10.0, "mean_absolute_difference_in_changes_between_members_as_percent_of_their_mean_size": 185.4}}}]}